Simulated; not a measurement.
{"formula": "CaSn2", "space_group": "Cmmm", "property": "optical response and colour of a metal", "method": {"name": "r²SCAN", "program": "dft", "known_error": "In our tests on 21 metals, its reflectance near 633 nm missed the measured one by 4 percentage points in the median, but by 19 to 28 in copper, TiN and AuAl₂, and in an earlier test by 38 in VN."}, "notes": ["The spectrum is that of independent particles, without local fields or spin–orbit coupling. The free electrons' damping isn't calculated, but taken as 0.1 eV. The transitions between bands are smeared by 0.1 eV, and their lifetimes, which would smooth peaks and dips, are left out.", "A reflectance is a flat surface's at normal incidence, and the colour is that of its mirror reflection in daylight. They and ε are means over polarisations. The film is free-standing and has that mean ε, and the sunlight is AM1.5G. The sphere is far smaller than the wavelength, and a value for a range is a mean over photon energy.", "The lowest plasmon is taken as the first energy at which ε₁ rises through zero with an ε₂ under 2, or under 5 if that zero is sharp. The strongest peak of energy loss can lie far higher. Over 8 eV ε₁ often grazes zero, so the plasmon can be many eV wide, and another zero could have counted. Its energy hasn't been tested against measurement."], "values": {"unscreened_plasma_energy_of_free_electrons_eV": 5.65, "least_unscreened_plasma_energy_over_polarisations_eV": 4.63, "polarisation_of_plasmon_and_onset": "along a", "lowest_plasmon_eV": 12.91, "interband_onset_eV": null, "reflectance_percent": {"450 nm": 70, "550 nm": 73, "633 nm": 75, "650 nm": 75}, "permittivity_at_633_nm": {"ε1": -20, "ε2": 21}, "interband_ε2": {"0.5 eV": 79, "0.75 eV": 83, "1 eV": 60, "1.25 eV": 39, "1.5 eV": 33, "2 eV": 19, "3 eV": 9.0, "5 eV": 4.4}, "plasmonic_quality_−ε1/ε2_at_633_nm": 0.96, "colour_CIELAB": {"L*": 89, "a*": 0, "b*": 3, "C*": 3}, "sunlight_absorbed_by_an_opaque_piece_percent": 25, "daylight_through_a_10_nm_film_percent": 22, "width_of_hyperbolic_range_eV": 0.0, "absorption_of_a_small_sphere_in_water_um2_per_um3": {"400 to 700 nm": 13, "700 to 1350 nm": 3.0}, "mean_interband_ε2_from_800_to_2500_nm": 59}, "structure": {"cell": {"a": 4.746, "b": 14.443, "c": 4.737}, "sites": [["Ca", "4i", 0, 0.3471, 0], ["Sn", "2a", 0, 0, 0], ["Sn", "2c", 0.5, 0, 0.5], ["Sn", "4j", 0, 0.1734, 0.5]], "relaxed_in": "r²SCAN", "starting_structure": "a calculated one from the Alexandria database"}, "ground_state": {"method": "r²SCAN", "program": "dft", "energy_above_hull_meV_per_atom": 100, "magnetic_order": "none"}, "notes_on_the_results": {"notes": ["The free electrons' plasma energy is 5.65 eV (6.8 along a, 5.3 along b and 4.6 along c). The plasmon is given for light polarised along a, where the crystal conducts best. With the transitions between bands, the lowest plasmon lies at 12.91 eV, where that polarisation's ε₁ rises through zero and ε₂, with the free electrons' part, is 0.19.", "For light polarised along a, the ε₂ of the transitions between bands is already over 1 at 0.3 eV, the lowest energy that is looked at, so no onset is given. A clear window, in which it stays under 1 just above the plasmon, is looked for only where the plasmon lies under 5 eV.", "At 633 nm, by axis, ε is −21 + 20i along a, −28 + 20i along b and −12 + 22i along c. Depending on the polarisation, it reflects 76% along a, 81% along b and 67% along c, a contrast of 15 points by the unrounded values.", "The absorption of a small sphere of it in water has no strong, clear peak between 0.5 and 5 eV, but rises to 124 μm² per μm³ by 5 eV. The sphere's plasmon needs ε₁ near −3.5 and a small ε₂.", "From 0.58 eV to 0.70 eV, ε₁ is negative for one polarisation and positive for another. But to count as hyperbolic it has to be larger in size than ε₂ in both, and no such range is 0.05 eV wide. Within that stretch it comes nearest at 0.64 eV, where ε is −107 + 89i along a, 7.2 + 125i along b and −27 + 73i along c.", "The remaining notes are on the crystal's structure and ground state.", "The crystal lies 100 meV per atom above another structure of this formula, one built by analogy with a form of CaGe₂, in space group R-3m."]}, "run_times": {"this_property": ["r²SCAN single point with independent-particle optics (6 atoms, 378 k-points, 189-point k-mesh for the optics, 94 bands, k·p interpolation between the k-points): 3.5 min on 4 vCPUs (Intel Xeon)."]}}